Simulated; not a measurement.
{"formula": "Pb4ZrTi3O12", "space_group": "I4mm", "property": "barrier to an ion's migration", "of": {"ion": "Pb", "charge": 2, "mechanism": "vacancy", "path": "the easiest that leads in all three directions"}, "method": {"name": "r²SCAN in a supercell, on paths from nudged elastic bands in the learned potential PET-MAD", "program": "The DFT code, with UPET 0.3.1 and ASE 3.30 for the paths", "known_error": "For doubly charged ions in crystals without moments we have compared only four barriers with measurements, which plain r²SCAN missed by 0.1 to 0.3 eV, three of them too low; the highest of those barriers is about 2.7 eV."}, "notes": ["The barrier is the least energy, above the lowest form of one isolated vacancy, at which the hops that were found join into one network in three directions. The energy to make the vacancy, its binding to other defects, and zero-point motion are left out.", "The supercell has 80 atoms and repeats every 11.1 Å, with the crystal's lattice held. The vacancy is made by removing Pb²⁺, against a uniform background charge, so no polaron goes with it.", "The potential's own values and the size corrections come from structures that the learned potential PET-MAD relaxed and DFT didn't. The potential was trained on r²SCAN, and has no notion of charge.", "Each energy has its own size correction, for the strain between the defect and its periodic copies, which the potential finds in a cell of 320 atoms. By a sum over point charges, the charge's interaction with its copies makes the barrier too high by about 0.9 eV divided by the static permittivity, which wasn't calculated.", "Fixed settings of the search for hops, unless a run says otherwise: BFGS relaxes the defect's forms to 0.015 eV/Å or for 150 steps, whichever comes first. A band starts with 5 to 9 images between its ends, and has springs of 1 eV/Å² and the improved tangent. FIRE moves it to 0.3 eV/Å or for 25 steps, and then, with its top image climbing and looser limits for the others, to 0.04 eV/Å or for 80 steps. A band that passes a resting place is split there. A top image that hasn't settled is then moved on its own, by BFGS. A hop is given up if its ends relax to other places, if over 0.12 eV/Å is left on its top image, or if an atom jumps over 2.2 Å between images. In a larger cell BFGS relaxes each form and saddle to 0.01 eV/Å or for 110 steps, with a saddle kept from moving along its band. Any band still running 120 minutes into the search is stopped, and so is any relaxation at 180 minutes.", "Fixed settings of DFT's correction of a hop: it takes up to 10 quasi-Newton steps, which start from the potential's force constants and move no atom over 0.2 Å. They end once the next is predicted to change the energy by under 0.02 eV, or 0.06 after the last that is allowed, and that change is added. A saddle whose first forces reach 0.15 eV/Å (rms) is also tested by a step off it, if any step is left.", "The values leave out spin–orbit coupling.", "The remaining notes are on the crystal's structure and ground state.", "The gap in r²SCAN is typically 20 to 30% too narrow, by our tests."], "caution": "Some of these results are doubtful; see the notes after them.", "structure": {"cell": {"a": 7.869, "c": 8.669}, "sites": [["Pb", "8c", 0.241, 0.241, 0], ["Zr", "2a", 0, 0, 0.2853], ["Ti", "2a", 0, 0, 0.7703], ["Ti", "4b", 0, 0.5, 0.2744], ["O", "2a", 0, 0, 0.0594], ["O", "2a", 0, 0, 0.5675], ["O", "4b", 0, 0.5, 0.0734], ["O", "8d", 0.2482, 0, 0.8185], ["O", "8d", 0.2601, 0, 0.3261]], "relaxed_in": "r²SCAN", "starting_structure": "an ordered model of a disordered alloy, made by putting other elements into a structure from the Materials Project or the Crystallography Open Database and relaxing it with the learned potential PET-OMat"}, "values": {"barrier_in_all_three_directions_eV": 4.03, "hops_calculated_in_DFT": [{"between": "two Pb sites", "length_Å": 4.34, "direction": "along c", "saddle_above_the_lowest_form_eV": 4.03}], "neighbours_of_the_moving_ion": {"at_the_limiting_saddle": "4 O at 2.21 to 2.42 Å and 3 Ti at 2.94 to 3.02 Å", "nearest_other_atom_there": "Zr at 3.02 Å", "nearest_O_there_had_they_not_moved": "1.85 to 2.10 Å", "nearest_O_when_it_is_on_its_lattice_site": "7 at 2.46 to 2.86 Å"}, "size_correction_in_the_barrier_eV": -0.11, "by_the_learned_potential_alone": {"barrier_in_all_three_directions_eV": 3.88, "energies_along_the_limiting_hop_without_size_correction_eV": [0.0, 0.49, 2.28, 3.99, 2.98, 1.58, 0.85, 0.41, 0.0], "limiting_hop_bows_by_Å": 0.2}}, "ground_state": {"method": "r²SCAN", "program": "dft", "energy_above_hull_meV_per_atom": 17, "magnetic_order": "none"}, "notes_on_the_results": {"notes": ["The path also needs 1 other kind of hop, with a lower saddle, which this calculation left to the potential.", "On the potential's vacancy and saddle, r²SCAN found forces of 0.18 eV/Å (rms). Relaxing them in r²SCAN moved atoms by up to 0.09 Å. That took 1 step for the vacancy and 2 steps for the saddle.", "The easiest path, which crosses the crystal in the ab plane, takes 2.73 eV, by a calculation that rests partly on structures which only the potential relaxed.", "The potential's own barrier is rough, as any over 3 eV is, since a potential learns few cells that are so squeezed.", "In the supercell the potential has 2.87 eV for the saddle that limits its own easiest path, and on the same structures, with no atom moved, a second potential, PET-OMat, has 2.68 eV.", "The search follows a limited number of forms and hops, and can miss a lower path. Of 8 candidate hops, 3 were followed to a saddle."]}, "run_times": {"this_property": ["The learned potential PET-MAD, relaxations and nudged elastic bands for a vacancy's hops (79 atoms, at least 3 paths, minima and saddles relaxed again with 319 atoms): 7.7 min on 16 vCPUs (AMD EPYC).", "The learned potential PET-MAD, finite-difference Hessian to precondition DFT's steps, 2 runs (79 atoms): 1.9 to 2.7 min each on 4 vCPUs (AMD EPYC).", "r²SCAN single point, 6 runs (79 atoms, 1 k-point, charged cell): 20 to 32 s each on 4 vCPUs (AMD EPYC), summing to 2.5 min.", "Together these used 2.5 vCPU-hours."]}}